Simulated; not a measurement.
{"formula": "CsSmCdSe3", "space_group": "Cmcm", "property": "an insulator's band gap by Slater's half-occupation idea, a semilocal stand-in for GW", "method": {"name": "the DFT-1/2 method, starting from the crystal as relaxed in r²SCAN+rVV10", "program": "VASP 6.6.1; Quantum ESPRESSO 7.5 for the free atoms' tabulated potentials", "run_in": "PBEsol-1/2", "in_general": "Ferreira, Marques and Teles's method (2008) adds to PBEsol the change in an atom's potential on losing half an electron, cut off to give the widest gap. It is self-consistent, without spin–orbit coupling. Against Tran and Blaha's measured gaps (2017), ours average 0.3 eV too wide for 32 semiconductors (at worst 1.0), and too narrow for five wide-gap oxides (0.5), seven wide-gap halides (1.0), and copper(I) oxide and halides (0.9). Quantum ESPRESSO's atomic code gives that change in the potential, and VASP the levels. Our own scripts trim the change, add it to the PAW data, choose the shells and radii, and find the band edges.", "caveats": ["Its base functional and its rule for d shells were kept here partly because the alternatives overshot measured gaps further, and this crystal may have been among those compared.", "Our PAW files hold the 4f electrons of Sm in the core, as those of a trivalent ion, so its 4f moments and levels are left out unless a method treats that shell by name."]}, "values": {"band_gap_in_PBEsol-1/2_in_eV": 3.41, "excess_of_the_least_direct_gap_over_the_band_gap_in_PBEsol-1/2_in_eV": 0}, "structure": {"cell": {"a": 4.306, "b": 15.795, "c": 11.225}, "sites": [["Cs", "4c", 0, 0.2572, 0.25], ["Sm", "4a", 0, 0, 0], ["Cd", "4c", 0, 0.5419, 0.25], ["Se", "4c", 0, 0.9399, 0.25], ["Se", "8f", 0, 0.3771, 0.5483]], "relaxed_in": "r²SCAN+rVV10", "starting_structure": "a measured one from the Crystallography Open Database"}, "notes_on_the_results": {"notes": ["Band gap in PBEsol-1/2, by VASP, on the structure that r²SCAN+rVV10 gave: 3.41 eV, direct, at Γ.", "In plain PBEsol, the valence top's projection on the atoms' orbitals is 92% Se p. Half an electron was taken from Se 4p.", "The radius was scanned on a coarser k-mesh, where plain PBEsol gives a gap of 1.97 eV. With Se 4p's potential cut off at 1.66, 1.94 and 2.27 Å, the gap is 3.09, 3.38 and 3.32 eV, so 2.04 Å was taken, at the peak of a curve through those.", "With the correction, the projection is 90% Se p at the valence top, and 42% Cd s, 21% Se p and 19% Se s at the conduction bottom. Only 56% of the bottom projects on the atoms' orbitals, so much of it lies outside their spheres, which those shares don't show.", "Band gap in r²SCAN+rVV10 itself, by our DFT code in the ground state: 2.56 eV, direct, at Γ."]}, "run_times": {"this_calculation": ["VASP, PBEsol-1/2 ground state and band-edge search, with the coarser runs that choose the correction (12 atoms, 24 k-points): 2.8 min on 16 vCPUs (AMD EPYC)."]}}